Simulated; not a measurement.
{"formula": "Rb2CeUS4", "space_group": "P2/m", "property": "magnetic ground state among collinear orders", "method": {"name": "r²SCAN+rVV10", "program": "dft", "known_error": "On compounds of Ce, Yb and the actinides in our tests, it told rightly whether a magnet has a net moment or is an antiferromagnet in 29 of 41, and gave moments to 30 of 43 that have no magnetic order. Its competing phases and elements may have used any of our builds. Put on one zero, their energies agreed within 0.13 meV per atom in nine of ten, but about one magnetic run in fifty ended in another state."}, "notes": ["The moments are spins alone, and a site's is that within a sphere whose radius is about 0.4 of its atom's shortest bond.", "The values with spin–orbit coupling rest on a further run, with no atom moved and the spins started along c. All the others leave it out. A small change in Ce's spin doesn't show that the coupling matters little.", "r²SCAN leaves the 4f electron of trivalent Ce at the Fermi level, which can make an insulator a metal. A partly filled 4f shell has several states in r²SCAN, and a calculation can end in one that is up to 0.1 eV per atom above the lowest.", "A partly filled 5f shell has several states in r²SCAN, and a calculation can end in one that is up to 0.1 eV per atom above the lowest, with another gap and another ranking of the magnetic orders.", "The moments on uranium are the spins alone, without the orbital moment, which opposes the spin and is usually as large or larger. The real moments on uranium, and their order, may be quite different, or they may vanish.", "r²SCAN puts the filled 5f levels of uranium too high and the empty ones too low, so the real gap may be much wider than r²SCAN's.", "The moment on Ce is the spin alone, without the orbital moment, which opposes the spin and is usually larger."], "caution": "Some of these results are doubtful; see the notes after them.", "structure": {"cell": {"a": 7.281, "b": 4.199, "c": 7.995, "beta": 107.63}, "sites": [["Rb", "1a", 0, 0, 0], ["Rb", "1e", 0.5, 0.5, 0], ["Ce", "1f", 0, 0.5, 0.5], ["U", "1g", 0.5, 0, 0.5], ["S", "2m", 0.2377, 0, 0.6994], ["S", "2n", 0.2711, 0.5, 0.3018]], "relaxed_in": "r²SCAN+rVV10", "starting_structure": "a calculated one from the Alexandria database"}, "values": {"magnetic_order": "ferromagnetic", "kind_of_order_is_decided_in_this_method": false, "net_moment_μB_per_formula_unit": 4.0, "magnetisation_T": 0.2, "site_moments_μB": {"Ce": 1.05, "U": 2.56}, "with_spin_orbit": {"sizes_of_spin_moments_μB": {"Ce": 1.04, "U": 2.41}, "net_spin_moment_μB_per_formula_unit": 3.88}, "without_it_on_the_same_k_points": {"sizes_of_spin_moments_μB": {"Ce": 1.05, "U": 2.56}, "net_spin_moment_μB_per_formula_unit": 4.0}, "list_of_orders_from_another_structure_or_filling": [{"order": "spins opposed in all of the U–U pairs at 4.20 Å, all at 7.26 Å, all of the Ce–Ce pairs at 8.01 Å and half of the Ce–U pairs at 4.19 Å", "energy_meV_per_magnetic_atom": -34}, {"order": "spins opposed in all of the U–U pairs at 4.20 Å, all at 7.26 Å, none of the Ce–Ce pairs at 8.01 Å and half of the Ce–U pairs at 4.19 Å", "energy_meV_per_magnetic_atom": -33}, {"order": "spins opposed in none of the U–U pairs at 4.20 Å, all at 7.26 Å, all of the Ce–Ce pairs at 8.01 Å and half of the Ce–U pairs at 4.19 Å", "energy_meV_per_magnetic_atom": -31}, {"order": "parallel spins", "energy_meV_per_magnetic_atom": 0}, {"order": "Ce opposed to U (spins opposed in none of the U–U pairs at 4.20 Å, none at 7.26 Å, none of the Ce–Ce pairs at 8.01 Å and all of the Ce–U pairs at 4.19 Å)", "energy_meV_per_magnetic_atom": 12.9}]}, "ground_state": {"method": "r²SCAN+rVV10", "program": "dft", "energy_above_hull_meV_per_atom": 0}, "notes_on_the_results": {"notes": ["By their coarse meshes of k-points, the list's energies can be several meV off.", "The magnetic order is undecided, since an order that lay near or below parallel spins in rougher runs has no final run on this structure. The values are for the lowest that has one.", "This is the lowest state found from 11 collinear starts. The list's distances and energies, per Ce or U atom, are from rougher runs with fewer k-points, on the structure to which parallel spins first relaxed. With the two compared states relaxed and with the full k-points, the best other state, with Ce opposed to U, lies 16.8 meV per Ce or U atom higher. The list leaves out further states, from −25 up.", "Parallel spins gain 50 meV per Ce or U atom in another structure, to which an opposed order led. Much of that gain may come from another filling of the f orbitals, and not from the atoms' moves.", "Another order, which lay 25 meV per Ce or U atom below parallel spins in the rougher runs, has no final run on this state's structure. So their lead may be smaller.", "The list is from before parallel spins gained 50 meV per Ce or U atom, so its differences hold much of that gain, and aren't couplings of the spins."]}}